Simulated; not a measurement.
{"material": "amorphous Zr₈₀Zn₂₀", "family": "amorphous metals", "design": {"base": "Zr", "second": "Zn", "second_percent": 20, "third": null, "third_percent": 0, "fourth": null, "fourth_percent": 0}, "nominal_atomic_percent": {"Zn": 20.0, "Zr": 80.0}, "method": "The learned potential PET-MAD-S 1.6 cooled 6 melts of about 100 atoms (starting temperature 1800 to 2000 K) at 14 to 44 K/ps, with its pressure corrected to DFT's, to 45% of their starting temperature, and then to 300 K in a few ps. r²SCAN then relaxed each glass's atoms and volume at 0 K. So fast a quench leaves more disorder than a real glass has, and the composition may really crystallise or unmix. VASP then calculated the cells in r²SCAN at one k-point, without spin. A cell counts as relaxed if no force is over 0.15 eV/Å. For the moduli, our DFT code relaxed the atoms of each cell further, to a tolerance of 0.01 eV/Å, in r²SCAN at one k-point, at VASP's volume and with spin treated as in VASP. In the cells that gave moduli, atoms moved by up to 0.69 Å, so some of the moduli are of a slightly different structure from the other values'. Our DFT code then relaxed the atoms again under each of six strains, at ±1%. A cell gives no moduli if an atom then moves by over 0.15 Å. The cells that stay elastic may be stiffer than the others. One k-point is coarse for a metal, so a finer mesh could move the moduli either way. The moduli are Voigt's averages, an upper bound. Neighbours are counted within the mean of their solid-angle shells, and their means are over the atoms. The mean bond length averages each kind of bond's median. The formation energy is from the elements' crystals and molecules, whose runs had their own cutoff and k-meshes, with no correction.", "check_against_measurements": {"summary": "Against measurements on amorphous metals, this method's mean error, and its root-mean-square error in a change, were: density 3% high and 9% (31 cases); Young's modulus 9% low and 17% (58 cases, and 2 with no value). Over amorphous materials of all sorts, they were 1% high and 2% for 50 bond lengths, and 1% high and 13% for 53 coordination numbers. No formation energy or thermal conductivity was compared. Magnetisations were compared almost only for alloys rich in Fe, Co and Ni. The spins start parallel, so a dilute alloy can keep a moment here and really be no ferromagnet, as Co₄₅Y₅₅ did, with 0.12 T. Moduli for which DFT relaxed the atoms under strain, as here, weren't compared with measurements. In those that were, a learned potential proposed how the atoms shift, which relaxes them less fully, and so gives stiffer values. So this record's method is probably further below measured moduli, on average, than that comparison shows.", "properties": {"density": {"bar": "missed, with an error in a change of 9%, against a bar of 5.5% and 80% for predicting no change", "least_change_taken_as_resolved": "10%"}, "Young's modulus": {"bar": "unchecked", "least_change_taken_as_resolved": "22%"}}}, "density_g_per_cm3": {"mean": 6.665, "standard_error": 0.005, "cells": 6}, "youngs_modulus_gpa": {"mean": 61.503, "standard_error": 2.608, "cells": 4}, "mean_coordination": {"mean": 12.14, "standard_error": 0.052, "cells": 6}, "mean_bond_length_angstrom": {"mean": 3.118, "standard_error": 0.008, "cells": 6}, "formation_energy_ev_per_atom": {"mean": -0.008, "standard_error": 0.002, "cells": 6}, "reuss_lower_bound_on_youngs_modulus_gpa": 56.863, "neighbours": {"Zn": {"Zn": {"number": 1.583, "median_distance_angstrom": 2.732}, "Zr": {"number": 9.183, "median_distance_angstrom": 2.941}}, "Zr": {"Zn": {"number": 2.296, "median_distance_angstrom": 2.941}, "Zr": {"number": 10.188, "median_distance_angstrom": 3.212}}}, "notes_on_the_results": {"remarks": ["2 of the 6 melts showed Bragg peaks at first, and ended amorphous only when cooled again, faster.", "Cell 5 gave no elastic constants. An atom moved by over 0.15 Å under a strain of 1%, which doesn't count as elastic.", "Cell 6 gave no elastic constants. An atom moved by over 0.15 Å under a strain of 1%, which doesn't count as elastic."]}, "run_times": ["tight r²SCAN relaxation in our DFT code, 6 runs (100 atoms): 41 to 103 s each on 16 vCPUs (AMD EPYC, Intel Xeon).", "r²SCAN relaxations in our DFT code at a strain of each sign, 29 runs (100 atoms): 59 to 244 s each on 16 vCPUs (AMD EPYC, Intel Xeon)."]}